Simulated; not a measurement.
{"formula": "CsBeCrS3", "space_group": "Cmcm", "property": "orbital make-up of the electronic states", "method": {"name": "r²SCAN, with Löwdin's projections of the states", "program": "our DFT code", "known_error": "In our tests on 61 crystals, our DFT code and VASP agreed within 0.05 eV on a centre and 1 point on a share nine times in ten, but another choice of orbitals often changes a share by 10 to 60% of itself, and typically moves a centre by 0.1 eV, or by 0.3 for an early metal's d and 0.7 for a metal's p."}, "notes": ["Our DFT code projects the states on free atoms' orbitals, made orthogonal by Löwdin's method, and our own script averages over energy, so counts and shares are approximate.", "A shell's centre is the mean energy of the middle 80% of its filled states, over all its element's atoms, and its marks are the means around their 10% and 90% points. Its count includes its share of the bonds, so a formally empty shell has one too.", "Energies are from the valence-band top, and states are counted down to −17 eV. A shell may have gaps between its marks, so its centre is a mean and needn't be a level. Weight in a distant band can pull a mark far out, and the centre too.", "The shares of the highest filled and the lowest empty state are means over any states that are degenerate with them. Those within 0.3 eV can differ, since a flatter band nearby can outweigh that state.", "The rest of the states lies in shells that aren't named, such as most elements' outer s, or in no orbital, as between the atoms. Most metals' empty p shells aren't projected on, so their neighbours' counts and shares take in part of that weight.", "The empty d shell of Cs isn't projected on, so the other atoms' shares take in part of that weight.", "These states are calculated without spin–orbit coupling, which would split Cs 5p.", "The remaining notes are on the crystal's structure and ground state.", "r²SCAN can choose the wrong magnetic order, or give one to a crystal that really has none."], "caution": "The crystal's structure or ground state is in some doubt; see the notes after the results.", "values": {"filled_shells": {"Cs 5p": {"electrons_per_atom": 6.0, "centre_eV": -8.08, "lower_mark_eV": -8.8, "upper_mark_eV": -7.4}, "Cr 3d": {"electrons_per_atom": 4.6, "centre_eV": -1.75, "lower_mark_eV": -4.6, "upper_mark_eV": -0.4}, "S 3p": {"electrons_per_atom": 4.8, "centre_eV": -2.28, "lower_mark_eV": -4.3, "upper_mark_eV": -0.5}}, "shares_within_0.3_eV_of_the_valence_band_top_percent": {"S 3p": 68, "Cr 3d": 28, "the rest": 4}, "shares_within_0.3_eV_of_the_conduction_band_bottom_percent": {"Cr 3d": 67, "S 3p": 21, "the rest": 12}, "shares_of_the_highest_filled_state_percent": {"S 3p": 98, "the rest": 2}, "shares_of_the_lowest_empty_state_percent": {"Cr 3d": 73, "S 3p": 16, "the rest": 11}}, "structure": {"cell": {"a": 3.611, "b": 15.368, "c": 9.458}, "sites": [["Cs", "4c", 0, 0.2594, 0.25], ["Be", "4c", 0, 0.5333, 0.25], ["Cr", "4a", 0, 0, 0], ["S", "4c", 0, 0.9531, 0.25], ["S", "8f", 0, 0.3997, 0.5593]], "relaxed_in": "r²SCAN", "starting_structure": "a calculated one from the Open Quantum Materials Database"}, "ground_state": {"method": "r²SCAN", "program": "our DFT code", "energy_above_hull_meV_per_atom": 0, "magnetic_order": "antiferromagnetic"}, "notes_on_the_results": {"notes": ["The highest energy at which Cs 5p holds most of the states is −7.19 eV, and the next band begins 1.75 eV above that.", "The remaining notes are on the crystal's structure and ground state.", "Without a U, the gap in r²SCAN of a compound with moments on an open d shell can be several times too narrow."]}, "run_times": {"this_property": ["Our DFT code, r²SCAN single point with density of states (12 atoms, 147 k-points, 1,536-point k-mesh for the density of states, spin-polarised): 64 s on 16 vCPUs (Intel Xeon)."]}}